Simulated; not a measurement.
{"formula": "Ru2TaSn", "space_group": "I4/mmm", "property": "Mössbauer parameters", "of": {"nucleus": "119Sn"}, "method": {"name": "r²SCAN", "program": "dft", "known_error": "In our tests its isomer shifts missed 27 measured ones by 0.12 mm/s on average, and its splittings were typically a quarter off, and too large for tin(II)."}, "notes": ["The parameters are for atoms at rest. Velocities are for the γ ray of 23.87 keV. The splitting has the sign of eQVzz, for the excited level's tabulated quadrupole moment Q of −132 mb (Stone, IAEA, INDC(NDS)-0833, 2021).", "The hyperfine field rests on the calculated magnetic order, leaves out its orbital and dipolar parts, and isn't given as a value. At Sb in Pd₂MnSb it was 15% too large (Phys. Rev. C 13, OSTI 7362589).", "The isomer shift is against CaSnO₃ or SnO₂, from the density at the nucleus by a straight line that is fitted to the measured shifts of 27 sites. How well it ranks similar crystals hasn't been tested.", "Spin–orbit coupling is left out, which can move the gradients at and beside Ta and Sn. In our tests it moved some heavy elements' by next to nothing, and Bi's in Bi₂Se₃ by over half.", "The gradients are those of the magnetic state, whose order, uneven filling of the orbitals or slight distortion can give a site a gradient or an asymmetry that the structure's symmetry forbids.", "The remaining notes are on the crystal's structure and ground state.", "The magnetic orders were compared without spin–orbit coupling, which is strong on Ru, and can change which is lowest.", "r²SCAN can give a metal moments that are too large, or that the real one lacks, and can choose the wrong order."], "caution": "The crystal's structure or ground state is in some doubt; see the notes after the results.", "structure": {"cell": {"a": 4.567, "c": 6.159}, "sites": [["Ru", "4d", 0, 0.5, 0.25], ["Ta", "2a", 0, 0, 0], ["Sn", "2b", 0, 0, 0.5]], "relaxed_in": "r²SCAN", "starting_structure": "a calculated one from the Open Quantum Materials Database"}, "values": {"sites": {"Sn": {"isomer_shift_mm_per_s": 1.16, "quadrupole_splitting_mm_per_s": 0.08, "Vzz_1e21_V_per_m2": -0.92, "asymmetry": 0, "Vzz_axis": "along c (towards a neighbouring Ta)", "contact_hyperfine_field_T": null}}}, "ground_state": {"method": "r²SCAN", "program": "dft", "energy_above_hull_meV_per_atom": 26, "magnetic_order": "antiferromagnetic", "kind_of_order_is_decided_in_this_method": false}, "notes_on_the_results": {"notes": ["At Sn the calculation gives a contact hyperfine field of zero.", "By Löwdin's projections, Sn's valence shell holds 1.23 s and 2.89 p electrons, of which the p orbital along the axis of Vzz holds 0.96 electrons, and the two across it 0.96 each on average. These counts move charge from anions to cations, so they compare only between sites with like neighbours, and to about 0.03 electron. In our tests an imbalance of under 0.2 electron followed the gradient poorly. In a few test crystals an s electron was worth about +3.6 mm/s of shift, and a p electron −0.4.", "The remaining notes are on the crystal's structure and ground state.", "The crystal's relaxation began in space group Fm-3m with 4 atoms in the primitive cell, and didn't keep that symmetry.", "The crystal lies 26 meV per atom above another structure of this formula, one from OQMD in space group I4/mmm too, with much the same sites.", "The magnetic order is undecided, since the lowest states are too close to rank with confidence."]}, "run_times": {"this_property": ["r²SCAN single point with electric field gradients, 2 runs (8 atoms, spin-polarised): 28 s (1,372 k-points) and 52 s (2,916 k-points) on 16 vCPUs (AMD EPYC).", "r²SCAN single point (8 atoms, 720 k-points, spin-polarised): 72 s on 4 vCPUs (AMD EPYC).", "Together these used 26 vCPU-minutes."]}}